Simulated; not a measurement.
{"formula": "K3MgCl5", "space_group": "I4/mcm", "property": "relaxed structure and formation energy", "method": {"name": "r²SCAN+rVV10", "program": "dft"}, "notes": ["A learned potential took the relaxation's first steps, and DFT finished it. No distortion of lower symmetry was looked for, except any that an order of spins or orbitals brings, so the crystal may be unstable against one.", "The hull is built from a list of measured and predicted phases of these elements, in the same method. Most of those were relaxed by a learned potential and then loosely by DFT, which in a few left the potential's cell as it was.", "A label such as K1 counts that element's sites, in the structure's order.", "The formation energy is relative to bcc K, hcp Mg and Cl₂ molecules.", "Our list of phases has no other structure of this formula, so none was compared.", "The gap of a halide in r²SCAN+rVV10 is typically 25 to 35% too narrow, by our tests."], "structure": {"cell": {"a": 8.287, "c": 14.241}, "sites": [["K", "4a", 0, 0, 0.25], ["K", "8h", 0.1584, 0.6584, 0], ["Mg", "4b", 0, 0.5, 0.25], ["Cl", "4c", 0, 0, 0], ["Cl", "16l", 0.1538, 0.6538, 0.3514]], "relaxed_in": "r²SCAN+rVV10", "before_relaxation": {"source": "a calculated one from the Alexandria database", "space_group": "I4/mcm", "cell": {"a": 8.595, "c": 14.584}, "sites": [["K", "4a", 0, 0, 0.25], ["K", "8h", 0.1663, 0.6663, 0], ["Mg", "4b", 0, 0.5, 0.25], ["Cl", "4c", 0, 0, 0], ["Cl", "16l", 0.1496, 0.6496, 0.35]]}}, "values": {"formation_energy_eV_per_atom": -2.256, "energy_above_hull_meV_per_atom": 39, "cohesive_energy_eV_per_atom": 3.49, "band_gap_eV": 5.11, "gap_is_direct": false, "least_direct_gap_eV": 5.25, "density_g_per_cm3": 2.17, "volume_Å3_per_atom": 27.16, "magnetic_order": "none", "dimensions_of_bonding": 3, "is_polar": false, "nearest_neighbours_Å": {"Mg–Cl": 2.31, "K–Cl": 3.05}, "neighbours": {"K1": "10 Cl (8 at 3.46 and 2 at 3.56 Å)", "K2": "8 Cl (2 at 3.05, 2 at 3.12 and 4 at 3.34 Å)", "Mg": "4 Cl at 2.31 Å [MgCl₄ tetrahedron, angles 103 to 113°]", "Cl1": "6 K (4 at 3.12 and 2 at 3.56 Å)", "Cl2": "1 Mg at 2.31 Å and 5 K (1 at 3.05, 2 at 3.34 and 2 at 3.46 Å)"}, "shortest_distances_of_other_pairs_Å": {"K–K": 3.71}, "lowest_mixture_of_other_formulas": [{"formula": "K4MgCl6", "space_group": "R-3c", "share_of_atoms": 0.815, "formation_energy_eV_per_atom": -2.296, "structure_is_from": "Alexandria"}, {"formula": "KMgCl3", "space_group": "Pnma", "share_of_atoms": 0.185, "formation_energy_eV_per_atom": -2.292, "structure_is_from": "Alexandria"}], "energy_above_that_mixture_meV_per_atom": 39}, "notes_on_the_results": {"notes": ["The relaxed crystal is itself among the listed phases, one from Alexandria.", "No moments survive from a start with parallel spins.", "The band gap is indirect, from the zone-boundary point k = (0, 0, 1) to Γ. The least direct gap lies at Γ. Here k is in the reciprocal axes of the conventional cell."], "on_the_method": {"known_error": "On compounds with a large volume per atom in our tests, it missed measured formation enthalpies by 0.06 eV per atom and volumes by 1.7% on average. Its competing phases and elements may have used any of our builds. Put on one zero, their energies agreed within 0.13 meV per atom in nine of ten, but about one magnetic run in fifty ended in another state."}}, "run_times": {"relaxation_and_ground_state": ["The learned potential PET-MAD, first guess at the structure, which DFT may not use (18 atoms): 12 s on 4 vCPUs (Intel Xeon).", "r²SCAN+rVV10 single point, 2 runs (18 atoms): 11 s (75 k-points) and 15 s (16 k-points, spin-polarised) on 4 vCPUs (Intel Xeon 6975P-C).", "r²SCAN+rVV10 relaxation (18 atoms, 16 k-points, 6 steps): 20 s on 4 vCPUs (Intel Xeon 6975P-C).", "r²SCAN+rVV10 single point with band energies, 3 runs (18 atoms, 3×3×3 k-mesh): from 9 s (bands at 6 k-points) to 29 s (bands at 37 k-points) on 4 vCPUs (Intel Xeon), summing to 54 s.", "Together these used 7.5 vCPU-minutes."]}}